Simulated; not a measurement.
{"formula": "Ag2PdPt3S8", "space_group": "P2/m", "property": "elastic stiffness", "method": {"name": "r²SCAN, from the stresses under strains of about 1% with the atoms relaxed, at 0 K", "program": "dft", "known_error": "In our tests of r²SCAN on semiconductors and insulators without moments, the bulk modulus was typically 6% from the measured one (167 crystals), and the shear modulus 4%, mostly too high (57). The strained cells have tetrahedra with Blöchl's correction."}, "notes": ["The constants are the independent ones, in Voigt's notation, with x along a and y in the plane of a and b.", "The first three moduli are a polycrystal's, as Hill's means of Reuss's and Voigt's bounds, and they give the sound speeds and the Debye temperature. The hydrostatic bulk modulus is a single crystal's, in the limit of zero pressure. The minimum conductivity is Cahill's estimate of what vibrations alone would carry in the same solid fully disordered, at high temperature, and isn't the crystal's.", "An elastically stable crystal can still have unstable vibrations.", "The values leave out spin–orbit coupling.", "The remaining notes are on the crystal's structure and ground state.", "r²SCAN puts Cu's and Ag's filled d levels too high, so such a compound's gap is typically 0.6 to 1.1 eV too narrow, and can close."], "values": {"bulk_modulus_GPa": 88.2, "shear_modulus_GPa": 28.8, "young_modulus_GPa": 78.0, "poisson_ratio": 0.35, "elastically_stable": true, "elastic_constants_GPa": {"C11": 132, "C12": 62.6, "C13": 63.9, "C22": 155, "C23": 64.2, "C33": 128, "C44": 27.9, "C55": 18.1, "C66": 31.5, "C15": -0.3, "C25": -3.6, "C35": 1.0, "C46": -8.2}, "density_g_per_cm3": 7.11, "hydrostatic_bulk_modulus_GPa": 88.0, "bulk_modulus_bounds_GPa": [88.0, 88.5], "shear_modulus_bounds_GPa": [27.2, 30.5], "universal_anisotropy_index": 0.6, "bulk_over_shear_modulus": 3.06, "young_moduli_along_x_y_z_GPa": [92.5, 112, 88.1], "linear_compressibilities_along_x_y_z_per_TPa": [4.08, 3.08, 4.21], "longitudinal_sound_speed_km_per_s": 4.22, "transverse_sound_speed_km_per_s": 2.01, "mean_sound_speed_km_per_s": 2.27, "debye_temperature_K": 251, "minimum_lattice_thermal_conductivity_W_per_m_K": 0.64}, "structure": {"cell": {"a": 6.282, "b": 7.164, "c": 6.8, "beta": 117.36}, "sites": [["Ag", "2m", 0.2218, 0, 0.4051], ["Pd", "1b", 0, 0.5, 0], ["Pt", "1h", 0.5, 0.5, 0.5], ["Pt", "2j", 0.5, 0.2548, 0], ["S", "2m", 0.2536, 0, 0.7861], ["S", "2n", 0.2315, 0.5, 0.7943], ["S", "4o", 0.3005, 0.2793, 0.2251]], "relaxed_in": "r²SCAN", "starting_structure": "a calculated one, made by putting other elements into a structure from the Materials Project or the Crystallography Open Database and relaxing it with the learned potential PET-OMat"}, "ground_state": {"method": "r²SCAN", "program": "dft", "energy_above_hull_meV_per_atom": 19, "magnetic_order": "none"}, "run_times": {"this_property": ["r²SCAN relaxation in a fixed cell for the elastic constants, 8 runs (14 atoms, 1,100 k-points): from 48 s to 84 s (both of those: 4 steps) on 16 vCPUs (AMD EPYC), summing to 8.5 min."]}}